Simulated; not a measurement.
{"formula": "Hf8MnPd3", "space_group": "P4/mmm", "property": "magnetic ground state among collinear orders", "method": {"name": "r²SCAN", "program": "dft", "known_error": "On metals of V to Ni other than oxides and halides in our tests, it told rightly whether a magnet has a net moment or is an antiferromagnet in 82 of 96, made strong magnets' net moments 14% too large on average, and gave moments to 13 of 22 that have no magnetic order. Its competing phases and elements may have used any of our builds. Put on one zero, their energies agreed within 0.13 meV per atom in nine of ten, but about one magnetic run in fifty ended in another state."}, "notes": ["The moments are spins alone, and a site's is that within a sphere whose radius is about 0.4 of its atom's shortest bond.", "A label such as Hf1 counts that element's sites, in the structure's order.", "The values with spin–orbit coupling rest on a further run, with no atom moved and the spins started along c. All the others leave it out.", "Plain r²SCAN's moments in the antiferromagnetic metals that we tested were about right where the measured ones are large, but 1 to 2 μB too high where those are about 2 μB or less. Plain r²SCAN also gives moments, small or large, to many metals that have no magnetic order."], "caution": "Some of these results are doubtful; see the notes after them.", "structure": {"cell": {"a": 3.244, "c": 22.167}, "sites": [["Hf", "2g", 0, 0, 0.1751], ["Hf", "2g", 0, 0, 0.331], ["Hf", "2h", 0.5, 0.5, 0.0835], ["Hf", "2h", 0.5, 0.5, 0.4218], ["Mn", "1a", 0, 0, 0], ["Pd", "1b", 0, 0, 0.5], ["Pd", "2h", 0.5, 0.5, 0.2526]], "relaxed_in": "r²SCAN", "starting_structure": "a calculated one, made by putting other elements into a structure from the Materials Project or the Crystallography Open Database and relaxing it with the learned potential PET-OMat"}, "values": {"magnetic_order": "antiferromagnetic", "kind_of_order_is_decided_in_this_method": false, "net_moment_μB_per_formula_unit": 0.0, "site_moments_μB": {"Hf1": [0.06, -0.06], "Hf3": [0.11, -0.11], "Mn": [3.81, -3.81]}, "with_spin_orbit": {"sizes_of_spin_moments_μB": {"Mn": 3.81}}, "without_it_on_the_same_k_points": {"sizes_of_spin_moments_μB": {"Mn": 3.82}}, "list_of_orders": [{"order": "the ground state's order (spins opposed in none of the Mn–Mn pairs at 3.24 Å and all at 22.17 Å)", "energy_meV_per_magnetic_atom": -3.3}, {"order": "parallel spins", "energy_meV_per_magnetic_atom": 0}, {"order": "spins opposed in half of the Mn–Mn pairs at 3.24 Å and none at 22.17 Å", "energy_meV_per_magnetic_atom": 33}, {"order": "spins opposed in half of the Mn–Mn pairs at 3.24 Å and all at 22.17 Å", "energy_meV_per_magnetic_atom": 35}, {"order": "spins opposed in all of the Mn–Mn pairs at 3.24 Å and none at 22.17 Å", "energy_meV_per_magnetic_atom": 106}]}, "ground_state": {"method": "r²SCAN", "program": "dft", "energy_above_hull_meV_per_atom": 30}, "notes_on_the_results": {"notes": ["By their coarse meshes of k-points, the list's energies can be several meV off.", "The magnetic order is undecided, since the lowest states are too close to rank with confidence. One of them has a net moment of 3.7 μB per formula unit, and the values are for another. Spins are parallel out to 21.76 Å, and opposed in all of the Mn–Mn pairs at 22.17 Å and in all at 22.40 Å. The spins form alternating (001) layers, 22.2 Å apart.", "This is the lowest state found from eight collinear starts. The list's distances and energies, per Mn, are from rougher runs with fewer k-points, on the structure relaxed from parallel spins. With the full k-points, and relaxed only where that promised a gain, this state lies 2.8 meV per Mn below parallel spins. Relaxing this order promised next to no gain, so its structure is the one to which the parallel start relaxed. The list leaves out further states, from +52 up."]}}